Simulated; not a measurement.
{"formula": "LaY3O6", "space_group": "Ia-3", "property": "Seebeck coefficient against doping and temperature", "of": {"carriers": "electrons"}, "method": {"name": "Boltzmann equation at a constant relaxation time, on r²SCAN's bands with spin–orbit coupling", "program": "The DFT code and BoltzTraP2 26.3.1"}, "notes": ["BoltzTraP2 interpolated the bands from 36 k-points that symmetry leaves distinct, and misses further points near the edges by about 2 meV.", "Each mass is that of one parabolic band with as many electrons and the same conductivity or Seebeck coefficient.", "While one sign of carrier conducts, the coefficient depends on how the relaxation time changes with energy, and not on its length. The second set of values has scattering in proportion to the density of states, which in doped crystals missed measurements by more, nearly always falling short, and sometimes had the wrong sign.", "Doping only moves the Fermi level in the static crystal's bands, which is crude at 10²¹ per cm³. Phonon drag and polarons are left out, and whether the crystal can be so doped or so heated isn't calculated.", "The remaining notes are on the crystal's structure and ground state.", "The gap in r²SCAN is typically 20 to 30% too narrow, by our tests."], "caution": "Some of these results are doubtful; see the notes after them.", "values": {"net_doping_per_cm3": [1e+18, 1e+19, 1e+20, 1e+21], "seebeck_coefficient_microvolt_per_K": {"300 K": [-425, -236, -109, -57], "600 K": [-585, -390, -220, -105], "900 K": [-689, -491, -302, -145]}, "seebeck_coefficient_with_scattering_by_density_of_states_microvolt_per_K": {"300 K": [-362, -173, -12, 52], "600 K": [-476, -280, -97, 38], "900 K": [-566, -368, -176, -12]}, "conductivity_over_relaxation_time_1e18_per_ohm_m_s": {"300 K": [0.048, 0.47, 3.8, 16], "600 K": [0.028, 0.27, 2.3, 12], "900 K": [0.015, 0.15, 1.4, 9.6]}, "fermi_level_above_the_conduction_band_bottom_eV": {"300 K": [-0.06, 0.0, 0.11, 0.23], "600 K": [-0.21, -0.09, 0.04, 0.19], "900 K": [-0.42, -0.24, -0.05, 0.15]}, "conductivity_mass_in_electron_masses": {"300 K": [0.59, 0.6, 0.74, 1.7], "600 K": [1.0, 1.0, 1.2, 2.3], "900 K": [1.8, 1.9, 2.0, 2.9]}, "seebeck_mass_in_electron_masses": {"300 K": [0.59, 0.6, 0.86, 1.9], "600 K": [1.0, 1.0, 1.2, 1.9], "900 K": [1.5, 1.5, 1.6, 1.9]}, "highest_power_factor_over_relaxation_time_1e10_W_per_m_K2_s": {"300 K": 6.5, "600 K": 15, "900 K": 20}, "doping_at_that_power_factor_per_cm3": {"300 K": 5e+20, "600 K": 5e+20, "900 K": 7e+20}, "seebeck_coefficient_at_that_power_factor_microvolt_per_K": {"300 K": -78, "600 K": -138, "900 K": -166}, "with_a_coefficient_of_at_least_100_microvolt_per_K": {"highest_power_factor_over_relaxation_time_1e10_W_per_m_K2_s": {"300 K": 5.1}, "doping_at_that_power_factor_per_cm3": {"300 K": 1e+20}, "seebeck_coefficient_at_that_power_factor_microvolt_per_K": {"300 K": -101}}, "gap_of_these_bands_eV": 4.49}, "structure": {"cell": {"a": 10.801}, "sites": [["La", "8a", 0, 0, 0], ["Y", "24d", 0.2787, 0, 0.25], ["O", "48e", 0.1046, 0.1466, 0.6312]], "relaxed_in": "r²SCAN", "starting_structure": "an ordered model of a disordered alloy, made by putting other elements into a structure from the Materials Project or the Crystallography Open Database and relaxing it with the learned potential PET-OMat"}, "ground_state": {"method": "r²SCAN", "program": "dft", "energy_above_hull_meV_per_atom": 26, "magnetic_order": "none"}, "notes_on_the_results": {"notes": ["The bands have a gap of 4.49 eV, against a gap of 4.53 eV without spin–orbit coupling. r²SCAN puts empty f bands too low and filled ones too high, so these results would be unreliable if the narrow f bands of La lay near a band edge, which this calculation doesn't tell.", "Within 0.3 eV of their bottom, the conduction bands have minima at Γ (one valley), at H (one valley, 0.14 eV higher), at Γ (one valley, 0.18 eV higher) and at H (one valley, 0.23 eV higher). Valleys with a barrier of under 15 meV between them count as one.", "The highest power factor is sought among the dopings of 10¹⁷ to 10²¹ per cm³ that give the coefficient the carriers' own sign, and leave the Fermi level within 0.5 eV of the gap. At 300 K its coefficient is under 100 μV/K in size, so the carriers' own conduction of heat would leave a poor thermoelectric."], "on_the_method": {"known_error": "In our only tests with gaps over 1 eV in r²SCAN, on three oxides and TiCoSb, whose gaps reach 2.2 eV, it fell short of all 14 measured coefficients, typically by a third."}}, "run_times": {"this_property": ["r²SCAN+SOC single point with band energies, 3 runs (40 atoms, 3×3×3 k-mesh): from 30 s (bands at 8 k-points) to 77 s (bands at 37 k-points) on 16 vCPUs (AMD EPYC), summing to 2.4 min.", "BoltzTraP2, band interpolation and Boltzmann transport (40 atoms, 40 bands, 36 irreducible k-points): 5 s on 4 vCPUs (AMD EPYC).", "BoltzTraP2, band interpolation and search for valleys (40 atoms, 40 bands, 36 irreducible k-points): 3 s on 4 vCPUs (AMD EPYC).", "Together these used 39 vCPU-minutes."]}}